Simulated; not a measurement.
{"formula": "BaCuSeF", "space_group": "P4/nmm", "property": "refractive index and optical absorption", "method": {"name": "r²SCAN by independent particles, moved to HSE06's gap, without excitons, local fields, phonons or spin–orbit coupling", "program": "dft", "known_error": "In our tests on 54 crystals with direct gaps over 1.2 eV, it missed the refractive index measured below the gap by 3% on average, while Abbe numbers were about a quarter too high, and absorption near the edge was often only half the measured."}, "notes": ["The onsets share the error of HSE06's gap. In our tests on 80 compounds of Cu or Ag, HSE06 missed the measured gap by 0.35 eV on average, and was usually too narrow.", "The remaining notes are on the crystal's structure and ground state.", "r²SCAN puts Cu's and Ag's filled d levels too high, so such a compound's gap is typically 0.6 to 1.1 eV too narrow, and can close."], "structure": {"origin_choice": 2, "cell": {"a": 4.221, "c": 9.174}, "sites": [["Ba", "2c", 0.25, 0.25, 0.3289], ["Cu", "2a", 0.75, 0.25, 0], ["Se", "2c", 0.25, 0.25, 0.8484], ["F", "2b", 0.75, 0.25, 0.5]], "relaxed_in": "r²SCAN", "starting_structure": "a calculated one from the Materials Project"}, "values": {"refractive_index_at_long_wavelengths": 2.3, "electronic_permittivity": 5.3, "refractive_index_at_589_nm": 2.45, "refractive_index_at_589_nm_by_polarisation": {"across c": 2.52, "along c": 2.3}, "birefringence_at_long_wavelengths": 0.147, "birefringence_at_589_nm": 0.214, "abbe_number": null, "onset_of_direct_absorption_at_1_per_μm_eV": 2.82, "onset_above_band_gap_eV": 0.28, "onset_of_direct_absorption_at_10_per_μm_eV": 3.37, "direct_absorption_at_589_nm_per_μm": 0, "efficiency_of_an_ideal_solar_cell_0.5_μm_thick_by_direct_absorption_percent": 7.0}, "measured": ["The measured optical gap is 3 eV, at about 300 K, taken here to be of the form with space group P4/nmm (quoted by Woods-Robinson et al., arXiv:1910.08153, 2019).", "A measured optical gap includes the effect of vibrations, which usually narrow it, by as much as 1 eV in the widest gaps. The exciton's binding lowers it too, and only some calculations include that. It can lie above a calculated one where the gap is indirect or forbidden, or where it is read from a Tauc plot, which depends on the kind of transition that is assumed."], "ground_state": {"method": "r²SCAN", "program": "dft", "energy_above_hull_meV_per_atom": 0, "magnetic_order": "none"}, "notes_on_the_results": {"notes": ["Every transition is moved up by 0.82 eV, which makes the least direct gap 2.55 eV, as in HSE06. That is also its band gap.", "The transition across r²SCAN's least direct gap, at Γ, is forbidden or nearly so: its Kane energy 2|p|²/m is under 0.01 eV. The first transition at that point whose mean Kane energy is 1 eV or more lies 0.27 eV higher.", "Some polarisation reaches 1 per μm at 2.80 eV, and at 3.37 eV all of them do, a spread of 0.56 eV. By axis, it is first reached at 2.80 eV across c and 3.37 eV along c.", "Up to 10 eV, the mean ε₂, smoothed, has peaks of 6.3 at 4.5 eV, 5.5 at 5.7 eV, 10 at 7.3 eV and 5.4 at 8.7 eV.", "The mean index rises by 0.1470 from 656 to 486 nm, for an Abbe number of 9.9, which doesn't count, since the crystal absorbs at or near those wavelengths.", "Sunlight (AM1.5G) offers 5.7 mA/cm² above the band gap of 2.55 eV, of which a film 500 nm thick on a mirror, with no reflection at its front, absorbs 3.4. With only the radiative loss of a perfect absorber with that gap, a film's efficiency would be 7.0%."]}, "run_times": {"this_property": ["HSE06 single point (8 atoms, 64 k-points): 13 s on 16 vCPUs (AMD EPYC).", "r²SCAN single point with independent-particle optics, 2 runs (8 atoms, 100 k-points): 12 s (1 k-point for the optics, 24 empty bands) and 3.5 min (42 empty bands) on 4 vCPUs.", "Together these used 18 vCPU-minutes."]}}